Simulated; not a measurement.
{"formula": "Ca2MgAs2", "space_group": "Cmc2_1", "property": "point defect", "of": {"defect": "La on Ca's site", "site": ["Ca", "4a", 0, 0.2013, 0.3364]}, "method": {"name": "r²SCAN+rVV10 supercell at one k-point, searched from several starting structures in PBEsol, corrected for its size, and set against HSE06's band edges", "program": "VASP 6.6.1, with our DFT code for the band edges and the permittivity, and pydefect 0.10.1 for the correction"}, "notes": ["Charges from +1 to −1 were calculated, in a supercell of 50 atoms whose images lie 11.0 Å apart. There, at one mean-value k-point, away from Γ, VASP relaxed eleven defect structures with PBEsol, and then, with r²SCAN+rVV10, the best at each charge that the defect held. A relaxation stops, often at its first step in the second functional, once it is predicted to gain under 4 meV more in the first or 8 meV in the second, and that gain is counted. One that runs out of steps may have up to 50 meV left. The size correction (after Kumagai and Oba) uses a static permittivity of 14.3 to 15.1 by axis. Of two sites it is on the one that is lowest at a charge of +1, by 0.25 eV in PBEsol. Its other charges were started only there, and on another site its levels may differ.", "Only the nearest neighbours are listed, so longer bonds may be left out.", "The remaining notes are on the crystal's structure and ground state.", "The gap in r²SCAN+rVV10 is typically 20 to 30% too narrow, by our tests."], "caution": "Some of these results are doubtful; see the notes after them.", "structure": {"cell": {"a": 4.284, "b": 16.198, "c": 7.205}, "sites": [["Ca", "4a", 0, 0.0345, 0], ["Ca", "4a", 0, 0.2013, 0.3364], ["Mg", "4a", 0, 0.4022, 0.157], ["As", "4a", 0, 0.1767, 0.7513], ["As", "4a", 0, 0.4383, 0.7918]], "relaxed_in": "r²SCAN+rVV10", "starting_structure": "a calculated one, made by putting other elements into a structure from the Materials Project or the Crystallography Open Database and relaxing it with the learned potential PET-OMat"}, "values": {"host_band_gap_eV": 1.9, "stable_charges": [1, 0], "transition_levels": [{"charges": "+1/0", "above_valence_band_eV": 1.87, "below_conduction_band_eV": 0.02, "kind": "shallow donor"}], "formation_energy_with_fermi_level_at_valence_band_top_eV": {"+1": -0.84, "0": 1.03}, "formation_energy_with_fermi_level_in_mid_gap_eV": 0.11, "growth_for_these_energies": {"favours_the_defect": "most", "chemical_potentials_from_elements_at_0_K_eV": {"La": -1.14, "Ca": -0.64}, "in_equilibrium_with": ["elemental Mg", "solid LaAs from the Materials Project"]}}, "ground_state": {"method": "r²SCAN+rVV10", "program": "our DFT code", "energy_above_hull_meV_per_atom": 0, "magnetic_order": "none"}, "notes_on_the_results": {"notes": ["Aligned by the mean electrostatic potential, HSE06's valence-band top lies 0.19 eV below r²SCAN+rVV10's, and its conduction-band bottom 0.12 eV above r²SCAN+rVV10's, whose gap is 1.59 eV with the supercell's settings. Unless it is said below, a deep level stays put while those edges move, so its depth changes by that edge's shift.", "The level (+1/0) is shallow: no deeper state of its electron was found by a search that began in PBEsol, and a hydrogen-like model with a calculated band mass of 0.37 free-electron masses binds it by roughly 0.023 eV.", "At a charge of +1, it has 5 As at 2.98 to 3.10 Å, 3 Mg at 3.55 to 3.64 Å and 1 Ca at 3.65 Å, where Ca had 5 As at 2.98 to 3.13 Å, 3 Mg at 3.50 to 3.57 Å and 1 Ca at 3.63 Å.", "Where La has a partly filled d or f shell, its levels are less sure, since r²SCAN misplaces such a shell. At a charge of −1 the extra electrons spread widely from each of the search's usual starting structures that settled in PBEsol, whose conduction band lies too low. So four distorted starting structures were relaxed again at a k-point where that band lies 0.09 eV higher. None gave a settled structure with those electrons localised in the gap. A DX centre isn't ruled out.", "With the Fermi level at the valence-band top, the formation energy is 3.53 eV at a charge of −1. By these runs that charge is never stable, and in a larger cell the defect may not keep it.", "With the Fermi level less than 0.84 eV above the valence-band top its energy is below zero, so it would form until it had pushed the Fermi level back."], "on_the_method": {"known_error": "Twenty donors' levels were 0.15 eV from measured ones on average, but the seven deeper than 0.1 eV were 0.4 off and the worst 1.4; formation energies were 0.5 eV off for Schottky and Frenkel pairs, nearly all in halides, and a like calculation of neutral oxygen vacancies was 0.8 eV off."}}, "run_times": {"this_property": ["Our DFT code, r²SCAN single point, 2 runs (10 atoms): 10 s (48 k-points) and 23 s (162 k-points) on 4 vCPUs (AMD EPYC).", "Our DFT code, r²SCAN single point with band energies, 4 runs (10 atoms, 48 k-points): from 9 s (bands at 7 k-points) to 32 s (bands at 67 k-points) on 4 vCPUs (AMD EPYC), summing to 66 s.", "Our DFT code, HSE06 single point with band energies (10 atoms, 48 k-points, bands at 2 k-points): 75 s on 16 vCPUs (AMD EPYC).", "Our DFT code, r²SCAN single point with band energies (10 atoms, 80 k-points, bands at 4 k-points): 14 s on 4 vCPUs (AMD EPYC).", "Our DFT code, r²SCAN DFPT Γ-point phonons, permittivity and Born charges with their ground state (10 atoms, 60 k-points, further k-points of its own for the field's response): 41 s on 16 vCPUs (AMD EPYC).", "pydefect, finite-size charge corrections, 11 runs: 2 to 3 s each on 4 vCPUs, summing to 24 s.", "Its runs, timed or not, include those on the perfect crystal, and any on an element, but not those behind its hull of competing phases."]}}